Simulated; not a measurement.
{"material": "amorphous Zn₃₀Ga₂₉In₂₂Zr₁₉ oxide", "family": "amorphous oxide semiconductors", "design": {"base": "Zn", "second": "Zr", "second_percent": 19, "third": "Ga", "third_percent": 29, "fourth": "In", "fourth_percent": 22}, "nominal_atomic_percent": {"Ga": 11.86, "In": 9.0, "O": 59.1, "Zn": 12.27, "Zr": 7.77}, "method": "One cell of this glass, which learned potentials quenched from the melt and DFT then relaxed. One cell's values scatter about the glass's. Springs kept the hot anions from pairing. So fast a quench leaves more disorder than a real glass has, and the composition may really crystallise or unmix. VASP then calculated the cells in r²SCAN+rVV10 at one k-point, without spin. A cell counts as relaxed if no force is over 0.15 eV/Å. A learned potential proposes how the ions follow a strain or a field, and directions in which it slides are pinned. That can leave one cell's modulus a fifth too high. The moduli are Voigt's averages, an upper bound. Neighbours are counted within 1.32 times the cation's usual distance to its three nearest anions, and their means are over the cations. The mean bond length averages each kind of bond's median. The formation energy is from the elements' crystals and molecules, whose runs had their own cutoff and k-meshes, with no correction. The electrons' responses are plain r²SCAN's. ε∞ is from our DFT code, by perturbation theory on a 3×3×3 mesh, with the cells as VASP had relaxed them. The ions' part of κ is VASP's, with Born charges from a finite field at one k-point. The spectrum is VASP's, of independent electrons on a 3×3×3 mesh, with the empty bands raised by HSE06's shift. Tauc's line is fitted where α is 30,000 to 200,000 per cm, and no gap is given where it ends well below the cells' lowest transitions. The index is at 633 nm, from our DFT code's ε∞, with that spectrum's dispersion.", "check_against_measurements": {"summary": "Against measurements on dense films and bulk glasses of oxides and oxynitrides, this method's mean error, and its root-mean-square error in a change, were: density 1% low and 5% (45 cases); Young's modulus 18% low and 21% (29 cases); index 1% high and 3% (34 cases); dielectric constant κ 3% low and 37% (76 cases); Tauc gap 13% low and 23% (31 cases, and 1 with no value). Over amorphous materials of all sorts, they were 1% high and 2% for 50 bond lengths, and 1% high and 13% for 53 coordination numbers. No formation energy or thermal conductivity was compared. Those cases had ε∞ from VASP's finite field at one k-point, so the index and κ with our DFT code's ε∞ haven't been compared with measurements.", "properties": {"density": {"bar": "met", "least_change_taken_as_resolved": "12%"}, "Young's modulus": {"bar": "missed, with an error in a change of 21% (23% among films), against a bar of 11% and 64% for predicting no change", "least_change_taken_as_resolved": "26%"}, "refractive index": {"bar": "missed, with an error in a change of 4.1% among films, against a bar of 3.5% and 19% for predicting no change", "least_change_taken_as_resolved": "7%"}, "dielectric constant κ": {"bar": "missed, with an error in a change of 37% (45% among films), against a bar of 15% and 90% for predicting no change", "least_change_taken_as_resolved": "57%"}, "mean bond length": {"bar": "missed, with an error in a change of 2.7% among films, against a bar of 2% and 22% for predicting no change", "least_change_taken_as_resolved": "4%"}, "mean coordination number": {"bar": "missed, with an error in a change of 13% (15% among films), against a bar of 10% and 69% for predicting no change", "least_change_taken_as_resolved": "17%"}}}, "atoms_in_the_cell": {"Ga": 11, "In": 9, "O": 58, "Zn": 12, "Zr": 8}, "density_g_per_cm3": 5.563, "youngs_modulus_gpa": 110.623, "mean_coordination": 4.975, "mean_bond_length_angstrom": 2.036, "formation_energy_ev_per_atom": -2.223, "static_dielectric_constant": 15.178, "refractive_index": 2.04, "bulk_modulus_gpa": 105.099, "shear_modulus_gpa": 41.758, "electronic_dielectric_constant": 4.013, "hse06_gap_between_levels_at_gamma_ev": 3.294, "failures": [], "structure_from_the_learned_potential": {"cubic_cell_side_angstrom": 10.844, "positions_angstrom": {"Ga": [[7.52, 2.029, 4.853], [6.405, 0.607, 0.58], [0.621, 3.008, 2.886], [8.159, 10.137, 4.583], [2.537, 2.22, 9.798], [9.185, 9.502, 0.31], [8.606, 1.961, 1.634], [2.682, 1.483, 4.574], [2.951, 8.363, 3.556], [5.142, 10.66, 3.355], [9.114, 4.949, 4.584]], "In": [[6.307, 7.123, 3.982], [0.416, 10.038, 5.466], [6.548, 4.482, 2.278], [5.396, 6.142, 7.33], [8.317, 7.499, 6.718], [4.002, 2.824, 1.878], [5.507, 1.35, 8.01], [3.664, 10.218, 0.31], [0.255, 2.844, 5.944]], "O": [[5.476, 10.167, 1.601], [6.395, 2.41, 6.332], [7.694, 5.603, 3.634], [8.149, 0.158, 1.048], [3.019, 6.501, 3.475], [9.87, 10.127, 9.436], [7.267, 8.604, 5.094], [9.679, 6.492, 5.438], [2.377, 3.188, 5.143], [8.814, 3.457, 5.691], [7.942, 8.152, 0.209], [2.351, 6.688, 0.664], [7.588, 5.226, 0.588], [2.074, 9.932, 9.644], [10.821, 9.955, 1.158], [6.753, 0.386, 4.007], [0.92, 1.409, 3.942], [3.981, 4.596, 6.822], [4.82, 4.122, 3.527], [2.668, 9.208, 1.915], [2.604, 10.835, 5.572], [4.695, 8.538, 10.278], [7.273, 5.557, 6.675], [9.798, 9.869, 3.894], [8.721, 2.594, 10.761], [10.525, 7.78, 10.71], [7.893, 2.814, 3.151], [9.654, 9.224, 6.879], [5.627, 6.939, 2.096], [2.596, 4.048, 9.756], [2.027, 3.747, 1.994], [4.114, 6.056, 8.907], [10.41, 1.926, 1.857], [0.729, 1.884, 9.839], [3.352, 1.607, 8.266], [1.879, 5.815, 5.966], [0.57, 3.914, 7.762], [6.011, 3.37, 8.857], [10.564, 4.935, 10.738], [10.758, 4.15, 4.143], [4.716, 4.575, 0.892], [3.987, 1.245, 3.318], [9.33, 7.158, 8.53], [4.543, 10.127, 7.392], [6.166, 2.36, 1.095], [4.862, 6.715, 5.4], [0.338, 0.879, 6.834], [6.361, 8.014, 7.582], [8.596, 4.706, 8.994], [7.188, 10.816, 8.058], [9.016, 2.289, 8.082], [4.566, 9.128, 4.207], [3.169, 1.432, 0.485], [1.54, 6.861, 8.731], [1.373, 9.067, 7.201], [5.413, 0.299, 9.926], [8.637, 0.73, 5.673], [1.304, 8.5, 4.345]], "Zn": [[5.295, 8.904, 6.057], [6.103, 8.205, 0.772], [4.588, 4.437, 9.838], [3.148, 7.413, 9.877], [5.86, 9.404, 8.859], [1.175, 8.258, 1.06], [1.569, 4.935, 0.481], [0.588, 0.147, 10.501], [10.772, 0.188, 2.721], [7.102, 3.578, 10.468], [3.864, 6.131, 1.764], [0.631, 6.933, 5.136]], "Zr": [[2.229, 5.173, 7.848], [10.163, 3.334, 9.492], [3.495, 4.994, 4.863], [9.075, 0.276, 7.671], [0.1, 8.353, 8.648], [2.599, 10.624, 7.575], [7.647, 3.742, 7.42], [9.013, 6.278, 10.39]]}}, "structure_relaxed_by_dft": {"cubic_cell_side_angstrom": 10.819, "positions_angstrom": {"Ga": [[7.523, 2.044, 4.831], [6.409, 0.593, 0.58], [0.624, 3.044, 2.883], [8.145, 10.128, 4.574], [2.522, 2.217, 9.773], [9.173, 9.464, 0.318], [8.595, 1.968, 1.62], [2.661, 1.465, 4.57], [2.959, 8.342, 3.549], [5.132, 10.636, 3.343], [9.083, 4.963, 4.567]], "In": [[6.252, 7.15, 3.987], [0.403, 9.957, 5.434], [6.529, 4.516, 2.28], [5.387, 6.13, 7.328], [8.296, 7.486, 6.71], [4.013, 2.811, 1.875], [5.473, 1.344, 7.963], [3.657, 10.199, 0.296], [0.236, 2.809, 5.94]], "O": [[5.471, 10.123, 1.592], [6.388, 2.405, 6.309], [7.66, 5.639, 3.636], [8.149, 0.142, 1.078], [3.025, 6.471, 3.473], [9.852, 10.111, 9.42], [7.238, 8.607, 5.11], [9.66, 6.487, 5.444], [2.369, 3.168, 5.169], [8.817, 3.457, 5.672], [7.904, 8.121, 0.203], [2.326, 6.698, 0.673], [7.57, 5.185, 0.58], [2.057, 9.898, 9.601], [10.808, 9.942, 1.176], [6.737, 0.412, 4.007], [0.859, 1.443, 3.987], [3.983, 4.563, 6.829], [4.832, 4.079, 3.529], [2.684, 9.214, 1.915], [2.593, 10.74, 5.503], [4.669, 8.523, 10.253], [7.258, 5.547, 6.65], [9.77, 9.824, 3.855], [8.684, 2.54, 10.693], [10.487, 7.774, 10.715], [7.906, 2.846, 3.138], [9.645, 9.207, 6.867], [5.62, 6.888, 2.092], [2.576, 4.046, 9.743], [2.059, 3.749, 2.003], [4.09, 6.05, 8.89], [10.414, 1.958, 1.82], [0.713, 1.871, 9.803], [3.323, 1.606, 8.234], [1.889, 5.79, 5.953], [0.558, 3.897, 7.742], [5.988, 3.363, 8.824], [10.533, 4.919, 10.731], [10.747, 4.217, 4.114], [4.707, 4.56, 0.884], [3.956, 1.229, 3.298], [9.305, 7.152, 8.521], [4.503, 10.144, 7.367], [6.154, 2.342, 1.121], [4.835, 6.674, 5.404], [0.419, 0.831, 6.869], [6.345, 7.993, 7.59], [8.566, 4.7, 8.973], [7.176, 10.797, 8.001], [9.034, 2.293, 8.026], [4.603, 9.072, 4.189], [3.155, 1.425, 0.487], [1.513, 6.822, 8.732], [1.382, 8.994, 7.162], [5.412, 0.311, 9.894], [8.685, 0.752, 5.642], [1.276, 8.446, 4.271]], "Zn": [[5.3, 8.935, 6.073], [6.069, 8.179, 0.777], [4.575, 4.429, 9.812], [3.115, 7.416, 9.845], [5.843, 9.394, 8.844], [1.155, 8.25, 1.122], [1.568, 4.939, 0.49], [0.596, 0.146, 10.494], [10.731, 0.224, 2.722], [7.065, 3.54, 10.443], [3.843, 6.117, 1.741], [0.643, 6.839, 5.034]], "Zr": [[2.223, 5.148, 7.826], [10.149, 3.333, 9.47], [3.504, 4.965, 4.859], [9.071, 0.277, 7.663], [0.113, 8.328, 8.634], [2.518, 10.624, 7.531], [7.635, 3.739, 7.401], [8.979, 6.268, 10.377]]}}, "run_times": ["melt and quench on the learned potential PET-MAD-S 1.6, 5 runs (98 to 102 atoms): 2,147 to 3,489 s each on 16 vCPUs (AMD EPYC, Intel Xeon).", "r²SCAN response to a field in our DFT code, 4 runs (98 to 100 atoms): 28 to 42 s each on one H100."]}